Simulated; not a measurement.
{"formula": "TaRhPt2", "space_group": "I4/mmm", "property": "optical response and colour of a metal", "method": {"name": "r²SCAN", "program": "dft", "known_error": "In our tests on 21 metals, its reflectance near 633 nm missed the measured one by 4 percentage points in the median, but by 19 to 28 in copper, TiN and AuAl₂, and in an earlier test by 38 in VN."}, "notes": ["The spectrum is that of independent particles, without local fields or spin–orbit coupling. The free electrons' damping isn't calculated, but taken as 0.1 eV. The transitions between bands are smeared by 0.1 eV, and their lifetimes, which would smooth peaks and dips, are left out.", "A reflectance is a flat surface's at normal incidence, and the colour is that of its mirror reflection in daylight. They and ε are means over polarisations. The film is free-standing and has that mean ε, and the sunlight is AM1.5G. The sphere is far smaller than the wavelength, and a value for a range is a mean over photon energy. The dip is the lowest clear local minimum from 390 to 750 nm, and its place is only rough.", "The lowest plasmon is taken as the first energy at which ε₁ rises through zero with an ε₂ under 2, or under 5 if that zero is sharp."], "structure": {"cell": {"a": 3.884, "c": 8.055}, "sites": [["Ta", "2a", 0, 0, 0], ["Rh", "2b", 0, 0, 0.5], ["Pt", "4d", 0, 0.5, 0.25]], "relaxed_in": "r²SCAN", "starting_structure": "a calculated one from the Alexandria database"}, "values": {"unscreened_plasma_energy_of_free_electrons_eV": 3.65, "least_unscreened_plasma_energy_over_polarisations_eV": 3.43, "polarisation_of_plasmon_and_onset": "along c", "lowest_plasmon_eV": null, "interband_onset_eV": null, "reflectance_percent": {"450 nm": 57, "550 nm": 52, "633 nm": 49, "650 nm": 50}, "permittivity_at_633_nm": {"ε1": 13, "ε2": 19}, "dip_in_reflectance": {"wavelength_nm": 610, "reflectance_percent": 49}, "interband_ε2": {"0.5 eV": 63, "0.75 eV": 37, "1 eV": 31, "1.25 eV": 32, "1.5 eV": 27, "2 eV": 18, "3 eV": 33, "5 eV": 10}, "colour_CIELAB": {"L*": 77, "a*": -2, "b*": -5, "C*": 5}, "sunlight_absorbed_by_an_opaque_piece_percent": 43, "daylight_through_a_10_nm_film_percent": 16, "width_of_hyperbolic_range_eV": 0.0, "absorption_of_a_small_sphere_in_water_um2_per_um3": {"400 to 700 nm": 6.9, "700 to 1350 nm": 4.1}, "mean_interband_ε2_from_800_to_2500_nm": 35}, "ground_state": {"method": "r²SCAN", "program": "dft", "energy_above_hull_meV_per_atom": 38, "magnetic_order": "none"}, "notes_on_the_results": {"notes": ["The free electrons' plasma energy is 3.65 eV (3.4 across c and 4.1 along c). The plasmon is given for light polarised along c, where the crystal conducts best. That polarisation's ε₁ first rises through zero at 1.65 eV, but with an ε₂ of 23 that is too damped to count as a plasmon. That polarisation has no plasmon up to 24 eV.", "Up to 8 eV, the mean ε₂ of the transitions between bands has a local peak of 35 at 3.3 eV. For light polarised along c, the ε₂ of the transitions between bands is already over 1 at 0.3 eV, the lowest energy that is looked at, so no onset is given.", "Between 0.5 and 5 eV, a small sphere of it in water absorbs with its most prominent peak at 1.96 eV, where its cross-section for each volume is 6.9 μm² per μm³ and ε is 2.0 + 16i for the polarisation that absorbs most. By 5 eV that cross-section has risen further, to 47. The sphere's plasmon needs ε₁ near −3.5 and a small ε₂.", "From 0.67 eV to 1.65 eV, ε₁ is negative for one polarisation and positive for another, and that is the widest of several such stretches. But to count as hyperbolic it has to be larger in size than ε₂ in both, and no such range is 0.05 eV wide. Within that stretch it comes nearest at 0.82 eV, where ε is 9.9 + 33i across c and −15 + 50i along c.", "The remaining notes are on the crystal's structure and ground state.", "The crystal lies 38 meV per atom above another structure of this formula, one from our own calculations in space group Cmcm."]}, "run_times": {"this_property": ["r²SCAN single point with independent-particle optics (4 atoms, 972 k-points, 486-point k-mesh for the optics, 74 bands, k·p interpolation between the k-points): 45 s on 4 vCPUs (Intel Xeon)."]}}